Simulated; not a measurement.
{"formula": "Sc4SnSiC2", "space_group": "P-6m2", "property": "Bader charges", "method": {"name": "r²SCAN, with Bader's analysis of the density", "program": "our DFT code", "known_error": "In our tests on over 100 crystals, our DFT code's and VASP's mean charges of an element differed by 0.01 e in the median, and by about 0.3 e at most, in perchlorates, where our DFT code's match a calculation with all the electrons."}, "notes": ["A Bader charge is not an oxidation state: in a salt it's usually smaller, and in an alloy it also counts how the atoms share the space.", "Our own script averages the atoms' charges, and gives any maximum of the density on a bond between two like atoms of a non-metal or metalloid to those atoms.", "Electrons between the atoms, as in an electride, count as an atom's unless the density has a maximum there.", "The values leave out spin–orbit coupling."], "values": {"mean_charges_e": {"Sc": 1.66, "Sn": -1.0, "Si": -1.24, "C": -2.21}, "mean_basin_volumes_Å3": {"Sc": 10.6, "Sn": 32.8, "Si": 28.0, "C": 17.7}}, "structure": {"cell": {"a": 3.342, "c": 14.327}, "sites": [["Sc", "2g", 0, 0, 0.3484], ["Sc", "2h", "1/3", "2/3", 0.1776], ["Sn", "1a", 0, 0, 0], ["Si", "1d", "1/3", "2/3", 0.5], ["C", "2i", "2/3", "1/3", 0.2598]], "relaxed_in": "r²SCAN", "starting_structure": "a calculated one from the Open Quantum Materials Database"}, "ground_state": {"method": "r²SCAN", "program": "our DFT code", "energy_above_hull_meV_per_atom": 76, "magnetic_order": "none"}, "run_times": {"this_property": ["Our DFT code, r²SCAN single point with Bader charges (8 atoms, 900 k-points): 40 s on 4 vCPUs (Intel Xeon)."]}}